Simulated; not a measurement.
{"formula": "SrFe2O4", "space_group": "P2_1/c", "property": "band gap and magnetic moments under pressure", "method": {"name": "r²SCAN+U (U = 2.5 eV on Fe), from cells of slightly less and more volume with the shape and atoms relaxed, at 0 K", "program": "dft", "known_error": "In our tests of r²SCAN on nine mostly stiff crystals without moments, the gap's dE/d ln V was on average 1.0 eV from the measured one and its dE/dP 7 meV per GPa, though a soft crystal's error per GPa can be many times that, and those tests say nothing of a magnet's slopes."}, "notes": ["The remaining notes are on the crystal's structure and ground state.", "In our tests on oxides, the gap in r²SCAN with a U missed measured ones by 0.5 eV on average, and was about as often too wide as too narrow.", "r²SCAN+U can choose the wrong magnetic order, or give one to a crystal that really has none."], "caution": "Some of these results are doubtful; see the notes after them.", "structure": {"cell": {"a": 8.098, "b": 10.903, "c": 12.066, "beta": 130.72}, "sites": [["Sr", "4e", 0.2087, 0.1546, 0.2055], ["Sr", "4e", 0.228, 0.6075, 0.2341], ["Fe", "4e", 0.1631, 0.1129, 0.9068], ["Fe", "4e", 0.2529, 0.6143, 0.931], ["Fe", "4e", 0.3432, 0.1385, 0.5671], ["Fe", "4e", 0.3923, 0.6356, 0.5923], ["O", "4e", 0.0783, 0.5296, 0.7527], ["O", "4e", 0.0957, 0.2404, 0.4512], ["O", "4e", 0.1767, 0.7165, 0.4121], ["O", "4e", 0.2482, 0.5199, 0.0585], ["O", "4e", 0.304, 0.0248, 0.0809], ["O", "4e", 0.332, 0.1153, 0.8519], ["O", "4e", 0.4568, 0.1345, 0.4763], ["O", "4e", 0.4675, 0.7232, 0.7531]], "relaxed_in": "r²SCAN+U (U = 2.5 eV on Fe)", "starting_structure": "a measured one from the Crystallography Open Database"}, "values": {"gap_slope_with_pressure_meV_per_GPa": -6.8, "gap_slope_with_log_volume_eV": 0.55, "least_direct_gap_slope_with_log_volume_eV": 0.39, "log_moment_slope_with_log_volume": 0.08, "hydrostatic_bulk_modulus_GPa": 80.5}, "ground_state": {"method": "r²SCAN+U", "program": "dft", "energy_above_hull_meV_per_atom": 2, "band_gap_eV": 3.43, "magnetic_order": "antiferromagnetic"}, "notes_on_the_results": {"notes": ["With 2% less and more volume (steps of 0.02 in ln V), and the shape and atoms relaxed, in the same magnetic order, the pressure changes by +1.68 and −1.54 GPa, which is a bulk modulus of 80.5 GPa. Each 1% of volume changes a by 0.48%, b by 0.22% and c by 0.29%, and the angles too.", "The r²SCAN+U gap changes by −14 meV when squeezed and by +8 meV when stretched, so dE/d ln V is 0.55 eV and dE/dP is −6.8 meV per GPa. The two sides differ, so that slope is rough.", "The least direct gap changes by −10 meV when squeezed and by +5 meV when stretched, so its dE/d ln V is 0.39 eV and its dE/dP is −4.8 meV per GPa. The two sides differ, so that slope is rough.", "The integral of the spin density's size, which is 1.22 μB per atom, changes by −0.17% when squeezed and by +0.17% when stretched, so d ln m/d ln V is 0.08.", "A slope of under 1 eV in the volume is within the method's error, so even its sign is unsure."]}, "run_times": {"this_property": ["r²SCAN+U relaxation in a fixed cell, 7 runs (56 atoms, 54 k-points, spin-polarised): from 2.3 min (3 steps) to 4.1 min (5 steps) on 16 vCPUs (AMD EPYC), summing to 24 min.", "r²SCAN+U single point with band energies, 3 runs (56 atoms, 54 k-points, spin-polarised): from 1.8 min to 2.4 min (both of those: bands at 31 k-points) on 16 vCPUs (AMD EPYC), summing to 6.4 min.", "Together these used 8.2 vCPU-hours."]}}